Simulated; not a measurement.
{"formula": "TaNiP8", "space_group": "P-31c", "property": "surface energy and work function", "of": {"face": "(1 0 -1 1)", "terminations": ["half a plane of P, with P at 0.18 Å beneath it as cut", "half a plane of P, with 3 P at 0.85 Å beneath it as cut"]}, "method": {"name": "r²SCAN on a slab", "program": "dft", "known_error": "In our r²SCAN tests, work functions were 0.2 eV too low on average and up to 0.7 (37 faces of 16 crystals), and five elements' mean surface energies within 21% of measurement; compounds' are untested."}, "notes": ["The slab has no spin, so any moment that Ni would take up at the face is left out.", "The surface stress is rough: in our test on one face of a metal, it went from 0.8 to 1.9 N/m with the mesh and the thickness.", "The cut leaves half of one plane on each side, and a face that ends in a whole plane can have very different values.", "The cut breaks 7.6 Ta–P (2.57 to 2.59 Å), 4.6 Ni–P (2.31 Å) and 4.6 P–P (2.25 Å) bonds per nm², for the two new faces together.", "The slab's two sides differ, so its energy and stress are their means, and any pair of numbers is in the order of the terminations.", "The slab is bare and stoichiometric. A learned potential (PET-OMat) chose its cut and starting positions, from which r²SCAN relaxed it, with its middle held. A reconstruction may have been missed, and no other thickness was tried.", "The values leave out spin–orbit coupling."], "structure": {"cell": {"a": 6.292, "c": 8.872}, "sites": [["Ta", "2c", "1/3", "2/3", 0.25], ["Ni", "2b", 0, 0, 0], ["P", "4f", "1/3", "2/3", 0.5396], ["P", "12i", 0.0483, 0.3198, 0.6521]], "relaxed_in": "r²SCAN", "starting_structure": "a guess, made by putting other elements into another crystal's structure, and relaxing or resizing it with learned potentials", "slab": {"atoms": 60, "thickness_A": 13.9, "surface_cell": {"a": 6.29, "b": 10.88, "gamma": 73.2}}}, "values": {"mean_surface_energy_J_per_m2": 1.27, "work_function_eV": [4.66, 5.05], "mean_tensile_surface_stress_averaged_over_directions_N_per_m": 1.2, "outer_atoms_move_out_from_slab_middle_A": [{"P": -0.11}, {"P": -0.08}]}, "ground_state": {"method": "r²SCAN", "program": "dft", "energy_above_hull_meV_per_atom": 36, "magnetic_order": "none"}, "notes_on_the_results": {"notes": ["Relaxing forms new P–P bonds of 2.37 Å in place of severed ones.", "Another cut of this face gives 1.24 J/m², as the mean of its two sides."]}, "run_times": {"this_property": ["The learned potential PET-OMat, first guess at the structure, which DFT may not use (20 atoms): 9 s on 4 vCPUs (AMD EPYC).", "The learned potential PET-OMat, screening and relaxations of candidate slabs, 4 runs: from 43 s (at most 112 atoms, 1 face) to 3.9 min (at most 112 atoms, 12 faces) on 16 vCPUs, summing to 7.4 min.", "r²SCAN relaxation in a fixed cell, 5 runs (cell with vacuum): from 19 s (40 atoms, 36 k-points, 5 steps) to 3.2 min (60 atoms, 24 k-points, 8 steps) on 16 vCPUs, summing to 7.2 min.", "r²SCAN single point, 9 runs: from 7 s (20 atoms, 648 k-points) to 5.3 min (80 atoms, 45 k-points, cell with vacuum) on 16 vCPUs, summing to 13 min.", "Together these used 7.3 vCPU-hours.", "These runs were for 5 cuts of its faces together."]}}